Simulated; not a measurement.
{"formula": "Ti6GaSn", "space_group": "Pm-3", "property": "magnetic moments under pressure", "method": {"name": "r²SCAN, from cells of slightly less and more volume with the shape and atoms relaxed, at 0 K", "program": "dft", "known_error": "In our tests of r²SCAN on three strongly magnetic metals, the net moment's fall with pressure was within 12% of the measured one in two of them, but three times too small in YFe₂, and in 29 crystals whose d ln m/d ln V was 1 or more, another meta-GGA found no magnetic order in half, and typically differed by a factor of two in the rest."}, "notes": ["The values leave out spin–orbit coupling.", "The remaining notes are on the crystal's structure and ground state.", "r²SCAN can give a metal moments that are too large, or that the real one lacks, and can choose the wrong order."], "caution": "Some of these results are doubtful; see the notes after them.", "structure": {"cell": {"a": 5.19}, "sites": [["Ti", "6f", 0.2439, 0, 0.5], ["Ga", "1a", 0, 0, 0], ["Sn", "1b", 0.5, 0.5, 0.5]], "relaxed_in": "r²SCAN", "starting_structure": "a calculated one from the Open Quantum Materials Database"}, "values": {"log_moment_slope_with_log_volume": 0.65, "hydrostatic_bulk_modulus_GPa": 114}, "ground_state": {"method": "r²SCAN", "program": "dft", "energy_above_hull_meV_per_atom": 26, "magnetic_order": "ferromagnetic", "kind_of_order_is_decided_in_this_method": false}, "notes_on_the_results": {"notes": ["With 2% less and more volume (steps of 0.02 in ln V), and the shape and atoms relaxed, in the same magnetic order, the pressure changes by +2.35 and −2.20 GPa, which is a bulk modulus of 114 GPa.", "The integral of the spin density's size, which is 0.88 μB per atom, changes by −1.53% when squeezed and by +1.09% when stretched, so d ln m/d ln V is 0.65. The net moment changes by −0.099 and +0.068 μB per formula unit.", "Its elastic constants didn't settle whether the structure is mechanically stable, and these results are for it with its symmetry kept.", "The remaining notes are on the crystal's structure and ground state.", "The magnetic order is undecided, since the lowest states are too close to rank with confidence."]}, "run_times": {"this_property": ["r²SCAN relaxation in a fixed cell, 6 runs (8 atoms, 686 k-points, spin-polarised): from 8 s to 21 s (both of those: 3 steps) on 16 vCPUs, summing to 80 s."]}}